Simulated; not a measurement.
{"formula": "CaNb2O6", "space_group": "C2/m", "property": "Bader charges", "method": {"name": "r²SCAN, with Bader's analysis of the density", "program": "our DFT code", "known_error": "In our tests on over 100 crystals, our DFT code's and VASP's mean charges of an element differed by 0.01 e in the median, and by about 0.3 e at most, in perchlorates, where our DFT code's match a calculation with all the electrons."}, "notes": ["Sites are numbered by element in the order of the structure's list, and are given only where an element's atoms differ by 0.05 e or more.", "A Bader charge is not an oxidation state: in a salt it's usually smaller, and in an alloy it also counts how the atoms share the space.", "Our own script averages the atoms' charges, and gives any maximum of the density on a bond between two like atoms of a non-metal or metalloid to those atoms.", "The remaining notes are on the crystal's structure and ground state.", "In a wide-gap oxide of Ti, V, Nb, Ta, Mo or W, the gap in r²SCAN is typically 0 to 15% below the measured edge of absorption, by our tests."], "values": {"mean_charges_e": {"Ca": 1.67, "Nb": 2.82, "O": -1.22}, "charges_of_unlike_sites_e": {"O1": -1.21, "O2": -1.27, "O3": -1.18}, "mean_basin_volumes_Å3": {"Ca": 12.2, "Nb": 9.5, "O": 15.5}}, "structure": {"cell": {"a": 9.99, "b": 3.816, "c": 7.229, "beta": 115.86}, "sites": [["Ca", "2a", 0, 0, 0], ["Nb", "4i", 0.1799, 0, 0.6305], ["O", "4i", 0.0182, 0, 0.6888], ["O", "4i", 0.2994, 0, 0.432], ["O", "4i", 0.3377, 0, 0.8804]], "relaxed_in": "r²SCAN", "starting_structure": "a calculated one from the Alexandria database"}, "ground_state": {"method": "r²SCAN", "program": "our DFT code", "energy_above_hull_meV_per_atom": 16, "magnetic_order": "none"}, "notes_on_the_results": {"notes": ["The remaining notes are on the crystal's structure and ground state.", "The crystal lies 16 meV per atom above another structure of this formula, a measured one (COD 9000191) in space group Pbcn."]}, "run_times": {"this_property": ["Our DFT code, r²SCAN single point with Bader charges (9 atoms, 375 k-points): 15 s on 4 vCPUs (AMD EPYC)."]}}